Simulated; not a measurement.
{"material": "amorphous Si₇₉Al₁₂Zr₉ oxynitride with 66% N", "nominal_atomic_percent": {"Al": 4.88, "N": 39.16, "O": 20.17, "Si": 32.13, "Zr": 3.66}, "how_its_cells_were_made": "The learned potential PET-MAD-S 1.6 cooled 6 melts of about 100 atoms (starting temperature 3900 to 4300 K) at 86 to 94 K/ps, with its pressure corrected to DFT's, to 45% of their starting temperature, and then to 300 K in a few ps. VASP, in r²SCAN+rVV10 without spin, then relaxed each glass's atoms and volume at 0 K. Springs kept the hot anions from pairing. So fast a quench leaves more disorder than a real glass has, and the composition may really crystallise or unmix.", "cell": "Number 6 of 6. One cell's values scatter about the glass's.", "atoms_in_the_cell": {"Al": 4, "N": 38, "O": 19, "Si": 31, "Zr": 4}, "structure": {"method": "A learned potential's quench, last relaxed in r²SCAN+rVV10 by our DFT code.", "cubic_cell_side_angstrom": 10.495, "positions_angstrom": {"Al": [[3.81, 9.91, 7.28], [1.77, 2.83, 9.23], [4.47, 8.57, 4.54], [1.56, 2.59, 1.47]], "N": [[2.95, 9.61, 4.06], [9.9, 8.43, 8.35], [8.08, 1.55, 9.59], [7.19, 1.17, 6.92], [1.53, 9.53, 10.45], [9.09, 0.76, 3.83], [4.2, 9.98, 9.07], [4.61, 4.23, 4.79], [6.53, 6.23, 1.05], [4.15, 0.99, 6.47], [4.16, 5.95, 10.36], [2.3, 2.96, 7.33], [7.06, 0.35, 1.61], [9.54, 0.2, 6.35], [10.38, 0.54, 8.76], [0.18, 2.82, 10.44], [7.53, 4.08, 5.11], [3.36, 3.14, 1.86], [0.3, 3.48, 2.45], [5.5, 2.29, 0.2], [10.06, 5.95, 3.65], [4.27, 6.1, 2.38], [8.35, 2.5, 1.53], [5.3, 7.59, 8.59], [9.8, 0.34, 0.98], [5.93, 8.9, 3.41], [3.79, 6.92, 4.94], [1.91, 9.94, 7.9], [2.73, 1.58, 10.29], [6.99, 4.27, 9.9], [9.09, 5.29, 1.02], [6.08, 6.2, 6.36], [8.89, 6.01, 6.6], [3.0, 2.05, 4.29], [5.16, 8.66, 0.81], [3.68, 5.53, 7.39], [4.32, 0.52, 2.1], [2.19, 4.79, 3.89]], "O": [[8.25, 6.57, 9.22], [5.05, 8.88, 6.32], [6.83, 9.62, 9.33], [8.44, 7.79, 2.28], [9.19, 3.39, 7.29], [7.29, 6.56, 4.14], [5.6, 3.14, 7.28], [8.32, 8.84, 4.69], [0.42, 9.02, 4.96], [0.88, 5.29, 7.06], [10.33, 3.8, 5.15], [6.1, 3.64, 2.69], [1.7, 0.84, 2.21], [6.19, 2.0, 4.8], [0.52, 9.13, 2.53], [2.02, 4.54, 9.28], [7.59, 8.24, 7.23], [1.38, 1.07, 5.92], [1.89, 7.29, 3.19]], "Si": [[3.07, 0.62, 3.29], [9.63, 3.64, 1.24], [4.35, 6.22, 8.79], [9.18, 6.33, 2.37], [1.5, 8.71, 3.77], [4.5, 5.66, 5.81], [4.99, 6.95, 1.13], [8.82, 7.23, 7.87], [7.54, 5.73, 5.52], [7.7, 5.69, 10.49], [6.12, 3.6, 4.28], [5.67, 9.86, 2.0], [7.43, 8.08, 3.57], [0.59, 9.35, 9.0], [3.36, 3.58, 3.63], [9.52, 9.9, 4.84], [2.24, 4.63, 7.68], [8.62, 0.88, 2.19], [7.06, 1.76, 0.55], [6.03, 7.74, 7.08], [9.72, 1.42, 10.11], [5.65, 1.76, 6.41], [4.09, 1.81, 0.96], [0.49, 4.57, 3.74], [5.41, 8.98, 9.66], [0.56, 0.39, 7.1], [2.71, 10.48, 9.6], [2.77, 1.92, 6.04], [0.77, 10.16, 1.37], [9.98, 4.66, 6.53], [3.08, 6.26, 3.52]], "Zr": [[7.32, 3.17, 8.31], [8.23, 10.33, 8.12], [5.33, 4.39, 0.97], [8.48, 2.12, 5.4]]}}, "density": {"method": "The volume that VASP's r²SCAN+rVV10 gave after the learned potential's quench.", "known_error": "It was 4% from the measured density (root mean square) in 45 oxide glasses and dense films.", "g_per_cm3": 3.13}, "thermal_conductivity": {"method": "Calculated by the harmonic theory of Allen and Feldman, in r²SCAN+rVV10 without spin, by our plane-wave PAW DFT code. That relaxed the cell's atoms again at its volume, to 0.003 eV/Å, and found its force constants by perturbation theory, at 500 eV and Γ. They were interpolated to 4×4×4 wavevectors, with the long-ranged forces of the Born charges. A mode's diffusivity sums its couplings to the others by the heat flux, and we gave that sum's delta function a Gaussian's standard deviation of 1.7 meV, which is four spacings of the lower half of the modes. The modes have Bose–Einstein statistics, and the structure is frozen at every temperature. Anharmonicity, the long free paths of sound waves, any electrons' heat and a film's interfaces are left out.", "known_error": "It usually reads low, and it failed its check on films. For about 55 bulk oxide glasses at room temperature, it gave a median 0.8 of the measured value, and 0.65 to 1.1 for eight in ten. About a quarter of those were measured as diffusivities, which we multiplied by our own heat capacities. For 19 oxide and nitride films the median was 0.8 too, but that range was 0.5 to 1.6, and it predicted the changes between one laboratory's films no better than assuming none. In–Zn and In–Ga–Zn oxides read 0.45 to 0.75, and no oxide of Hf or Zr could be checked. Other temperatures are nearly unchecked, and the cold values can be much lower still, as Si₃N₄'s was at 100 K.", "at_300_k_w_per_m_k": 1.08, "along_x_y_and_z_at_300_k_w_per_m_k": [1.18, 0.969, 1.09], "by_temperature_w_per_m_k": {"100 K": 0.424, "150 K": 0.66, "200 K": 0.84, "250 K": 0.975, "300 K": 1.08, "400 K": 1.22, "500 K": 1.3, "600 K": 1.35}}, "dielectric_response": {"method": "Perturbation theory in r²SCAN+rVV10 by our DFT code, on a shifted 2×2×2 mesh, with the ions' part from the harmonic modes at Γ. One soft mode can dominate that part in a cell.", "known_error": "These weren't themselves checked against measurements. In 356 oxide cells both constants were a median 2% above those of a method in VASP, whose static constant erred by about 25% against measured oxides. That one was 1.6 to 1.8 times too high for five of nine films with much La or Zr, and only 0.4 to 0.6 of the four highest measured constants, those of Nb₂O₅, SrTa₂O₆, LaLuO₃ and a bismuth borate.", "electronic_dielectric_constant": 3.79, "static_dielectric_constant": 8.36, "mean_born_charges_e": {"Al": 2.79, "N": -2.39, "O": -2.02, "Si": 3.25, "Zr": 4.3}}, "run_times": ["r²SCAN+rVV10 relaxation, perturbation theory with a field and Allen–Feldman sums in our DFT code (96 atoms): 387 s on 16 vCPUs (AMD EPYC)."]}